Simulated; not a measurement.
{"formula": "Eu(BF4)2", "space_group": "C2/m", "property": "Bader charges", "method": {"name": "r²SCAN, with Bader's analysis of the density", "program": "our DFT code", "known_error": "In our tests on over 100 crystals, our DFT code's and VASP's mean charges of an element differed by 0.01 e in the median, and by about 0.3 e at most, in perchlorates, where our DFT code's match a calculation with all the electrons."}, "notes": ["A Bader charge is not an oxidation state: in a salt it's usually smaller, and in an alloy it also counts how the atoms share the space.", "Our own script averages the atoms' charges, and gives any maximum of the density on a bond between two like atoms of a non-metal or metalloid to those atoms.", "The remaining notes are on the crystal's structure and ground state.", "r²SCAN can make the volume of a compound of divalent Eu 5% too small.", "Going by its formulas, the lowest mixture of competing phases holds more trivalent Eu than the crystal does. r²SCAN binds that ion too weakly, and so puts the crystal too low against that mixture, by up to about 20 meV per atom.", "r²SCAN puts europium's filled 4f states too high, so the real gap may be much wider than r²SCAN's.", "r²SCAN can choose the wrong magnetic order, or give one to a crystal that really has none."], "caution": "The crystal's structure or ground state is in some doubt; see the notes after the results.", "values": {"mean_charges_e": {"Eu": 1.8, "B": 2.52, "F": -0.86}, "mean_basin_volumes_Å3": {"Eu": 18.4, "B": 1.0, "F": 13.3}}, "structure": {"cell": {"a": 11.954, "b": 4.895, "c": 4.647, "beta": 111.43}, "sites": [["Eu", "2a", 0, 0, 0], ["B", "4i", 0.347, 0, 0.3979], ["F", "4i", 0.2227, 0, 0.3151], ["F", "4i", 0.403, 0, 0.7241], ["F", "8j", 0.1165, 0.2658, 0.716]], "relaxed_in": "r²SCAN", "starting_structure": "a calculated one, made by putting other elements into a structure from the Materials Project or the Crystallography Open Database and relaxing it with the learned potential PET-OMat"}, "ground_state": {"method": "r²SCAN", "program": "our DFT code", "energy_above_hull_meV_per_atom": 0, "magnetic_order": "ferromagnetic", "kind_of_order_is_decided_in_this_method": false}, "notes_on_the_results": {"notes": ["The remaining notes are on the crystal's structure and ground state.", "The magnetic order is undecided, since the lowest states are too close to rank with confidence.", "The gap depends on the order: in r²SCAN and on the same k-points, another state, with opposed spins and no net moment, has a gap that is 0.14 eV wider."]}, "run_times": {"this_property": ["Our DFT code, r²SCAN single point with Bader charges (11 atoms, 336 k-points, spin-polarised): 35 s on 16 vCPUs (Intel Xeon)."]}}